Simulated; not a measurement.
{"formula": "C10H12O3", "space_group": "P-1", "property": "relaxed structure and formation energy", "method": {"name": "r²SCAN+rVV10", "program": "dft", "known_error": "On molecular and organic crystals with hydrogen in our tests, none with a Hubbard U, it put 14 formation energies 0.1 eV per atom below their measured enthalpies, and made volumes 5% too small, on average. Its competing phases and elements may have used any of our builds. Put on one zero, their energies agreed within 0.13 meV per atom in nine of ten, but about one magnetic run in fifty ended in another state."}, "notes": ["The hull is built from a list of measured and predicted phases of these elements, in the same method. Most of those were relaxed by a learned potential and then loosely by DFT, which in a few left the potential's cell as it was.", "The formation energy leaves out zero-point energy, which matters with so much hydrogen.", "The cohesive energy is relative to free atoms, and not to free molecules.", "An organic compound can lie far above the hull and still keep, since its bonds change only over high barriers.", "The groups are judged by their atoms' distances, and leave out bonds to metals.", "A label such as C1 counts that element's sites, in the structure's order.", "The formation energy is relative to graphite, H₂ molecules and O₂ molecules.", "Our list of phases has no other structure of this formula, so none was compared.", "In a crystal of molecules, the gap in r²SCAN+rVV10 was typically 35 to 45% narrower than by G₀W₀ in our tests."], "values": {"formation_energy_eV_per_atom": -0.309, "energy_above_hull_meV_per_atom": 153, "cohesive_energy_eV_per_atom": 4.86, "band_gap_eV": 3.74, "gap_is_direct": false, "least_direct_gap_eV": 3.85, "density_g_per_cm3": 1.44, "volume_Å3_per_atom": 8.31, "magnetic_order": "none", "covalent_groups_of_non_metals_per_formula_unit": {"C10H12O3": 1}, "dimensions_of_bonding": 0, "is_polar": false, "nearest_neighbours_Å": {"H–O": 1.02, "C–H": 1.08, "C–O": 1.23, "C–C": 1.39}, "neighbours": {"C1": "2 H at 1.10 Å (108° apart), 1 O at 1.41 Å and 1 C at 1.50 Å (O–C–C 110°)", "C2": "2 O at 1.23 and 1.31 Å (125° apart) and 1 C at 1.50 Å", "C3 and C6": "3 H at 1.09 to 1.10 Å and 1 C at 1.50 Å", "C4, C7 and C10": "1 H at 1.08 to 1.09 Å and 2 C at 1.39 to 1.40 Å (C–C–C 119 to 121°)", "C5": "1 O at 1.37 Å and 2 C at 1.39 and 1.40 Å", "C8 and C9": "3 C at 1.40 to 1.50 Å", "H1, H2, H3, H4, H5, H6, H7, H8, H9, H10 and H11": "1 C at 1.08 to 1.10 Å", "H12": "1 O at 1.02 Å, facing 1 O at 1.56 Å (O–H···O 175°)", "O1": "2 C at 1.37 and 1.41 Å (116° apart)", "O2": "1 H at 1.02 Å and 1 C at 1.31 Å", "O3": "1 C at 1.23 Å"}, "lowest_mixture_of_other_formulas": [{"formula": "H2O", "space_group": "R-3", "share_of_atoms": 0.36, "formation_energy_eV_per_atom": -1.067, "structure_is_from": "the Materials Project"}, {"formula": "C", "share_of_atoms": 0.34}, {"formula": "CH4", "space_group": "I-43m", "share_of_atoms": 0.3, "formation_energy_eV_per_atom": -0.258, "structure_is_from": "the Materials Project"}], "energy_above_that_mixture_meV_per_atom": 153}, "structure": {"cell": {"a": 6.613, "b": 6.734, "c": 10.554, "alpha": 72.62, "beta": 83.16, "gamma": 67.98}, "sites": [["C", "2i", 0.0286, 0.3034, 0.4106], ["C", "2i", 0.2057, 0.5965, 0.5508], ["C", "2i", 0.2229, 0.8086, 0.1524], ["C", "2i", 0.2714, 0.7122, 0.8238], ["C", "2i", 0.307, 0.403, 0.2771], ["C", "2i", 0.3279, 0.3118, 0.941], ["C", "2i", 0.3431, 0.8761, 0.7412], ["C", "2i", 0.3751, 0.5706, 0.1913], ["C", "2i", 0.4097, 0.489, 0.8568], ["C", "2i", 0.4466, 0.1805, 0.3114], ["H", "2i", 0.0404, 0.1755, 0.3628], ["H", "2i", 0.0556, 0.8222, 0.1804], ["H", "2i", 0.1258, 0.2198, 0.5014], ["H", "2i", 0.1061, 0.756, 0.8634], ["H", "2i", 0.1537, 0.3821, 0.9612], ["H", "2i", 0.23, 0.8806, 0.0452], ["H", "2i", 0.237, 0.0499, 0.7156], ["H", "2i", 0.2677, 0.9107, 0.1995], ["H", "2i", 0.3538, 0.1834, 0.8908], ["H", "2i", 0.3946, 0.0523, 0.3786], ["H", "2i", 0.4132, 0.2288, 0.0358], ["H", "2i", 0.4349, 0.6817, 0.4471], ["O", "2i", 0.0976, 0.4717, 0.3255], ["O", "2i", 0.2737, 0.7478, 0.4691], ["O", "2i", 0.3179, 0.3985, 0.5909]], "relaxed_in": "r²SCAN+rVV10", "before_relaxation": {"source": "a measured one from the Crystallography Open Database", "space_group": "P-1", "cell": {"a": 6.761, "b": 6.845, "c": 10.783, "alpha": 72.55, "beta": 81.2, "gamma": 67.76}, "sites": [["C", "2i", 0.0271, 0.3013, 0.4093], ["C", "2i", 0.2055, 0.5981, 0.5527], ["C", "2i", 0.2243, 0.7982, 0.1605], ["C", "2i", 0.2755, 0.7133, 0.826], ["C", "2i", 0.3083, 0.3984, 0.2783], ["C", "2i", 0.3275, 0.3199, 0.9419], ["C", "2i", 0.3476, 0.875, 0.7447], ["C", "2i", 0.3769, 0.5643, 0.1945], ["C", "2i", 0.4113, 0.4935, 0.8561], ["C", "2i", 0.444, 0.1795, 0.3095], ["H", "2i", 0.0454, 0.1898, 0.3633], ["H", "2i", 0.0781, 0.8021, 0.1877], ["H", "2i", 0.1121, 0.2285, 0.4881], ["H", "2i", 0.1328, 0.752, 0.8616], ["H", "2i", 0.1753, 0.3876, 0.9639], ["H", "2i", 0.233, 0.8614, 0.0663], ["H", "2i", 0.2545, 0.0236, 0.7257], ["H", "2i", 0.2627, 0.883, 0.2054], ["H", "2i", 0.3462, 0.2103, 0.8957], ["H", "2i", 0.3951, 0.0696, 0.3665], ["H", "2i", 0.4068, 0.2491, 0.0219], ["H", "2i", 0.4099, 0.6872, 0.4586], ["O", "2i", 0.0994, 0.4673, 0.3272], ["O", "2i", 0.2787, 0.7459, 0.4753], ["O", "2i", 0.3115, 0.4021, 0.5898]]}}, "measured": ["Measured at 103 K: a = 6.761 Å, b = 6.845 Å, c = 10.783 Å, α = 72.55°, β = 81.20° and γ = 67.76° (Butcher et al., Acta Crystallographica E, 2007; COD 2214905). The relaxed volume is 5.5% smaller. In the measured cell, the relaxed fractional coordinates put every atom but H within 0.10 Å of its measured place, and every H within 0.23 Å. A measured place of H is often rough, above all where it was found with X-rays, which hardly see H and put it too near the atom that it is bonded to."], "notes_on_the_results": {"notes": ["DFT reaches this structure both by itself and after a learned potential has taken the relaxation's first steps. No distortion of lower symmetry was looked for, except any that an order of spins or orbitals brings, so the crystal may be unstable against one.", "Its volume ends 6% smaller than in the measured structure from which it began. The calculation leaves out thermal and zero-point expansion.", "The strongest bonds, judged by their lengths, form separate C₁₀H₁₂O₃ groups, and the shortest contact between those is H–O at 1.56 Å. Between atoms other than H it is O–O at 2.58 Å.", "No moments survive from a start with parallel spins.", "The band gap is indirect, from the zone-boundary point k = (0.5, 0.5, 0) to the zone-boundary point k = (0, 0.5, 0.5). The least direct gap lies at a point near k = (0.28, 0.55, 0.67). Here k is in the reciprocal axes of the conventional cell."]}, "run_times": {"relaxation_and_ground_state": ["The learned potential PET-MAD, first guess at the structure, which DFT may not use (50 atoms): 40 s on 4 vCPUs (AMD EPYC).", "r²SCAN+rVV10 single point, 2 runs (50 atoms, 24 k-points, spin-polarised): 10 to 11 s each on 16 vCPUs (AMD EPYC).", "r²SCAN+rVV10 relaxation, 5 runs (50 atoms): from 8 s (24 k-points, 2 steps) to 23 s (24 k-points, 16 steps) on 16 vCPUs (AMD EPYC), summing to 84 s.", "r²SCAN+rVV10 single point with band energies, 3 runs (50 atoms, 24 k-points): from 16 s (bands at 61 k-points) to 21 s (bands at 103 k-points) on 16 vCPUs (AMD EPYC), summing to 54 s.", "Together these used 45 vCPU-minutes."]}}